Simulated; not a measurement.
{"formula": "Nb3Br8", "space_group": "R-3m", "property": "relaxed structure and ground state", "method": {"name": "rev-vdW-DF2", "program": "VASP 6.6.1", "in_general": "The crystal is relaxed with density functional theory in VASP, a plane-wave PAW code, using rev-vdW-DF2, a nonlocal van der Waals functional, with spin. DFT starts from a learned potential's guess (PET-MAD or PET-OMat) where that lies near the starting structure, and from the starting structure too where the guess goes far. A few collinear magnetic orders are tried wherever a moment survives, and the relaxation keeps the starting symmetry unless such an order lowers it. All this is at 0 K, for perfectly ordered crystals, without zero-point energy, spin–orbit coupling or a Hubbard U. VASP gives the energies, forces and stresses, and our own optimiser moves the atoms and the cell, with the stress corrected for the finite cutoff."}, "structure": {"cell": {"a": 7.082, "c": 38.827}, "sites": [["Nb", "18h", 0.1349, 0.8651, 0.4157], ["Br", "6c", 0, 0, 0.2146], ["Br", "6c", 0, 0, 0.3647], ["Br", "18h", 0.1635, 0.8365, 0.9548], ["Br", "18h", 0.1666, 0.8334, 0.5391]], "relaxed_in": "rev-vdW-DF2", "starting_structure": "a measured one from the Crystallography Open Database", "before_relaxation": {"space_group": "R-3m", "cell": {"a": 7.08, "c": 38.975}, "sites": [["Nb", "18h", 0.1357, 0.8643, 0.4159], ["Br", "6c", 0, 0, 0.2152], ["Br", "6c", 0, 0, 0.3648], ["Br", "18h", 0.163, 0.837, 0.9545], ["Br", "18h", 0.1663, 0.8337, 0.5398]]}}, "values": {"volume_Å3_per_atom": 25.55, "density_g_per_cm3": 5.42, "formation_energy_eV_per_atom": -0.97, "band_gap_eV": 0.06, "least_direct_gap_eV": 0.06, "magnetic_order": "none"}, "measured": ["Measured at an unlisted temperature: a = 7.080 Å and c = 38.975 Å (Journal of the Less-Common Metals 11, 31, 1966; COD 1539108). The relaxed volume is 0.3% smaller. In the measured cell, the relaxed fractional coordinates put every atom within 0.03 Å of its measured place."], "notes_on_the_results": {"notes": ["Relaxed Nb₃Br₈: space group R-3m, 22 atoms in the primitive cell, 25.55 Å³ per atom, 5.42 g/cm³", "Neighbours: Nb has 6 Br at 2.57 to 2.81 Å and 2 Nb at 2.87 Å [NbBr₆ octahedron, angles 80 to 111°]. Br1 has 3 Nb at 2.81 Å. Br2 has 3 Nb at 2.58 Å. Br3 has 2 Nb at 2.70 Å (103° apart). Br4 has 2 Nb at 2.57 Å (68° apart).", "The strongest bonds, judged by their lengths, form layers, and the shortest contact between those is Br–Br at 3.63 Å.", "Formation energy: −0.970 eV per atom, from bcc Nb (space group Im-3m) and solid Br₂ (space group Cmce).", "Magnetism: no moments. No lower state came from starting with parallel or opposed spins.", "Band gap (rev-vdW-DF2): 0.06 eV, direct, at the zone-boundary point k = (0, 0, 1.5). Here k is in the reciprocal axes of the conventional cell."]}, "run_times": {"this_calculation": ["VASP, rev-vdW-DF2 single point, 7 runs: from 74 s (22 atoms, 32 k-points, light settings) to 14 min (44 atoms, 16 k-points, spin-polarised, light settings) on 32 vCPUs (AMD EPYC), summing to 40 min.", "The learned potential PET-OMat, finite-difference Hessian to precondition DFT's relaxation, 2 runs (22 atoms): 9 s each on 4 vCPUs (AMD EPYC).", "VASP, rev-vdW-DF2 relaxation, 2 runs (22 atoms): 9.7 min (100 k-points, 3 steps) and 10 min (25 k-points, 6 steps) on 32 vCPUs (AMD EPYC).", "VASP, rev-vdW-DF2 single point with band energies (22 atoms, 49 k-points, bands at 39 k-points): 5.0 min on 32 vCPUs (AMD EPYC).", "Together these used 35 vCPU-hours."]}}